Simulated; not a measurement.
{"formula": "TaGe2", "space_group": "P4/nmm", "property": "optical response and colour of a metal", "method": {"name": "r²SCAN", "program": "dft", "known_error": "In our tests on 21 metals, its reflectance near 633 nm missed the measured one by 4 percentage points in the median, but by 19 to 28 in copper, TiN and AuAl₂, and in an earlier test by 38 in VN."}, "notes": ["The spectrum is that of independent particles, without local fields or spin–orbit coupling. The free electrons' damping isn't calculated, but taken as 0.1 eV. The transitions between bands are smeared by 0.1 eV, and their lifetimes, which would smooth peaks and dips, are left out.", "A reflectance is a flat surface's at normal incidence, and the colour is that of its mirror reflection in daylight. They and ε are means over polarisations. The film is free-standing and has that mean ε, and the sunlight is AM1.5G. The sphere is far smaller than the wavelength, and a value for a range is a mean over photon energy. The dip is the lowest clear local minimum from 390 to 750 nm, and its place is only rough.", "The lowest plasmon is taken as the first energy at which ε₁ rises through zero with an ε₂ under 2, or under 5 if that zero is sharp. The strongest peak of energy loss can lie far higher. Over 8 eV ε₁ often grazes zero, so the plasmon can be many eV wide, and another zero could have counted. Its energy hasn't been tested against measurement."], "caution": "The crystal's structure or ground state is in some doubt; see the notes after the results.", "structure": {"origin_choice": 2, "cell": {"a": 3.545, "c": 8.064}, "sites": [["Ta", "2c", 0.25, 0.25, 0.2575], ["Ge", "2a", 0.75, 0.25, 0], ["Ge", "2c", 0.25, 0.25, 0.6007]], "relaxed_in": "r²SCAN", "starting_structure": "a calculated one from the Alexandria database"}, "values": {"unscreened_plasma_energy_of_free_electrons_eV": 4.34, "least_unscreened_plasma_energy_over_polarisations_eV": 2.54, "polarisation_of_plasmon_and_onset": "across c", "lowest_plasmon_eV": 18.97, "interband_onset_eV": null, "reflectance_percent": {"450 nm": 46, "550 nm": 41, "633 nm": 40, "650 nm": 39}, "permittivity_at_633_nm": {"ε1": 12, "ε2": 12}, "dip_in_reflectance": {"wavelength_nm": 690, "reflectance_percent": 39}, "interband_ε2": {"0.5 eV": 14, "0.75 eV": 12, "1 eV": 16, "1.25 eV": 17, "1.5 eV": 14, "2 eV": 11, "3 eV": 17, "5 eV": 23}, "colour_CIELAB": {"L*": 70, "a*": 1, "b*": -5, "C*": 5}, "sunlight_absorbed_by_an_opaque_piece_percent": 53, "daylight_through_a_10_nm_film_percent": 31, "width_of_hyperbolic_range_eV": 0.0, "absorption_of_a_small_sphere_in_water_um2_per_um3": {"400 to 700 nm": 7.1, "700 to 1350 nm": 6.9}, "mean_interband_ε2_from_800_to_2500_nm": 15}, "ground_state": {"method": "r²SCAN", "program": "dft", "energy_above_hull_meV_per_atom": 91, "magnetic_order": "none"}, "notes_on_the_results": {"notes": ["The free electrons' plasma energy is 4.34 eV (5.0 across c and 2.5 along c). The plasmon is given for light polarised across c, where the crystal conducts best. That polarisation's ε₁ first rises through zero at 1.18 eV, but with an ε₂ of 14 that is too damped to count as a plasmon. The lowest zero that is sharp, or has little loss, is the plasmon at 18.97 eV.", "Up to 8 eV, the mean ε₂ of the transitions between bands has local peaks of 17 at 1.2 eV and 23 at 4.9 eV. For light polarised across c, the ε₂ of the transitions between bands is already over 1 at 0.3 eV, the lowest energy that is looked at, so no onset is given. A clear window, in which it stays under 1 just above the plasmon, is looked for only where the plasmon lies under 5 eV.", "At 633 nm, depending on the polarisation, it reflects 37% across c and 45% along c, a contrast of 7 points by the unrounded values.", "Between 0.5 and 5 eV, a small sphere of it in water absorbs with its most prominent peak at 1.56 eV, where its cross-section for each volume is 7.7 μm² per μm³ and ε is 6.1 + 11i for the polarisation that absorbs most. By 5 eV that cross-section has risen further, to 24. The sphere's plasmon needs ε₁ near −3.5 and a small ε₂.", "From 0.43 eV to 1.17 eV, ε₁ is negative for one polarisation and positive for another, and that is the widest of several such stretches. But to count as hyperbolic it has to be larger in size than ε₂ in both, and no such range is 0.05 eV wide. Within that stretch it comes nearest at 0.80 eV, where ε is −15 + 13i across c and 20 + 22i along c.", "The remaining notes are on the crystal's structure and ground state.", "Another structure of this formula, a measured one (COD 1528656) in space group P6_222, lies 65 meV per atom below the crystal."]}, "run_times": {"this_property": ["r²SCAN single point with independent-particle optics (6 atoms, 576 k-points, 83 bands, k·p interpolation between the k-points): 48 s on 4 vCPUs (AMD EPYC)."]}}